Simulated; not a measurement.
{"formula": "LiCdRuF6", "space_group": "P-31c", "property": "electric field gradients and quadrupole couplings", "method": {"name": "r²SCAN", "program": "dft", "known_error": "In our tests on 74 crystals, none a known magnet or with a U, 83 quadrupole couplings lay typically 10% from the measured ones, but small ones can be far off, and in four salts with nearly degenerate d orbitals Fe's Mössbauer splittings were mostly 1.6 to 3 times too large."}, "notes": ["The gradients are for atoms at rest. Vzz is the tensor's principal value of largest size. A coupling is the size of eQVzz/h, for the isotope's tabulated quadrupole moment Q (Stone, IAEA, INDC(NDS)-0833, 2021).", "The gradients are those of the magnetic state, whose order, uneven filling of the orbitals or slight distortion can give a site a gradient or an asymmetry that the structure's symmetry forbids. Where it makes a site's atoms differ, the largest is given. An NQR line leaves out the hyperfine field of that order, which would split it.", "The remaining notes are on the crystal's structure and ground state.", "r²SCAN can choose the wrong magnetic order, or give one to a crystal that really has none."], "caution": "The crystal's structure or ground state is in some doubt; see the notes after the results.", "values": {"sites": {"Li": {"Vzz_1e21_V_per_m2": -0.032, "asymmetry": 0.0, "Vzz_axis": "along c", "isotope": "7Li", "quadrupole_coupling_size_MHz": 0.031, "highest_NQR_line_MHz": 0.015}, "Cd": {"Vzz_1e21_V_per_m2": -1.49, "asymmetry": 0.0}, "Ru": {"Vzz_1e21_V_per_m2": 19.2, "asymmetry": 0.0, "isotope": "101Ru", "quadrupole_coupling_size_MHz": 213, "highest_NQR_line_MHz": 64.0}, "F": {"Vzz_1e21_V_per_m2": 11.7, "asymmetry": 0.44}}}, "structure": {"cell": {"a": 5.193, "c": 9.572}, "sites": [["Li", "2c", "1/3", "2/3", 0.25], ["Cd", "2b", 0, 0, 0], ["Ru", "2d", "2/3", "1/3", 0.25], ["F", "12i", 0.0021, 0.3506, 0.6367]], "relaxed_in": "r²SCAN", "starting_structure": "a calculated one from the Alexandria database"}, "ground_state": {"method": "r²SCAN", "program": "dft", "energy_above_hull_meV_per_atom": 30, "magnetic_order": "ferromagnetic", "kind_of_order_is_decided_in_this_method": false}, "notes_on_the_results": {"notes": ["The remaining notes are on the crystal's structure and ground state.", "The magnetic order is undecided, since the lowest states are too close to rank with confidence.", "Without a U, the gap in r²SCAN of a compound with moments on an open d shell can be several times too narrow.", "The ground state leaves out spin–orbit coupling, which is strong on Ru, and can change or remove the moments, and with them the order and any gap."]}, "run_times": {"this_property": ["r²SCAN single point with electric field gradients (18 atoms, 196 k-points, spin-polarised): 14 s on 16 vCPUs (Intel Xeon)."]}}